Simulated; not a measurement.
{"formula": "AgRuO4", "space_group": "I-4", "property": "magnetic ground state among collinear orders", "method": {"name": "r²SCAN", "program": "dft", "known_error": "On oxides and halides that come out as metals without a U in our tests, it told rightly whether a magnet has a net moment or is an antiferromagnet in 25 of 44, and gave moments to 32 of 38 that have no magnetic order. Its competing phases and elements may have used any of our builds. Put on one zero, their energies agreed within 0.13 meV per atom in nine of ten, but about one magnetic run in fifty ended in another state."}, "notes": ["The moments are spins alone, and a site's is that within a sphere whose radius is about 0.4 of its atom's shortest bond. That holds only a third to three quarters of a 4d or 5d ion's spin.", "The polarisation is averaged over about 0.1 eV.", "Without a U, r²SCAN can turn an insulating oxide or halide with moments into a metal.", "r²SCAN can give a metal moments that are too large, or that the real one lacks, and can choose the wrong order."], "caution": "Some of these results are doubtful; see the notes after them.", "structure": {"cell": {"a": 6.535, "c": 4.57}, "sites": [["Ag", "2a", 0, 0, 0], ["Ru", "2c", 0, 0.5, 0.25], ["O", "8g", 0.1171, 0.3183, 0.028]], "relaxed_in": "r²SCAN", "starting_structure": "a calculated one from the Alexandria database"}, "values": {"magnetic_order": "ferromagnetic", "kind_of_order_is_decided_in_this_method": false, "net_moment_μB_per_formula_unit": 0.99, "magnetisation_T": 0.12, "site_moments_μB": {"Ru": 0.41, "O": 0.08}, "spin_polarisation_at_fermi_level_percent": 94, "list_of_orders": [{"order": "parallel spins", "energy_meV_per_magnetic_atom": 0}, {"order": "spins opposed in half of the Ru–Ru pairs at 4.57 Å, half at 5.16 Å and none at 6.54 Å", "energy_meV_per_magnetic_atom": 4.7}, {"order": "spins opposed in all of the Ru–Ru pairs at 4.57 Å, half at 5.16 Å and none at 6.54 Å", "energy_meV_per_magnetic_atom": 5.8}, {"order": "spins opposed in none of the Ru–Ru pairs at 4.57 Å, 1/4 at 5.16 Å and half at 6.54 Å", "energy_meV_per_magnetic_atom": 11.0}]}, "ground_state": {"method": "r²SCAN", "program": "dft", "energy_above_hull_meV_per_atom": 99}, "notes_on_the_results": {"notes": ["By their coarse meshes of k-points, the list's energies can be several meV off.", "Another structure of this formula, one from the Materials Project in space group I4_1/a, lies 83 meV per atom below the crystal.", "The magnetic order is undecided, since the lowest states are too close to rank with confidence. One of them has opposed spins and no net moment, and the values are for another.", "This is the lowest state found from 21 collinear starts. The list's distances and energies, per Ru, are from rougher runs with fewer k-points, on the structure relaxed from parallel spins. With the two compared states relaxed and with the full k-points, the best other state (spins opposed in all of the pairs at 4.57 Å, half at 5.16 Å and none at 6.54 Å) lies 0.3 meV per Ru higher. The best other state turns over less often than the simplest orders do, as with two layers up and two down, or unevenly, as with one spin in four. Against parallel spins, the lowest of the simplest lies at +11.5 meV per Ru with the full k-points. The list leaves out further states, from +12.2 up.", "The Ru ions lie on a symmetry axis and, by a rough count from the net moment, may have their d level partly filled. Uniform strains that split it led to no clearly lower state, but no run started from a Jahn–Teller distortion that alternates from ion to ion. So r²SCAN could have missed a gap that needs such a distortion, or an order of the orbitals or charges.", "It isn't a half-metal: the minority spin has a gap of 0.61 eV, but the Fermi level lies 0.05 eV above it.", "The ground state leaves out spin–orbit coupling, which is strong on Ru, and can change or remove the moments, and with them the order and any gap."]}}